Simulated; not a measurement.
{"property": "hyperfine couplings of a paramagnetic defect, as ESR and ENDOR would see them", "host": "diamond", "formula": "C", "defect": "Cd on a site of C", "symbol": "Cd_C", "charge": 1, "spin_S": "3/2", "method": "Every coupling is calculated by DFT, and not measured, in the plane-wave PAW program VASP 6.6.1 (a patched build), with the tensors as in Szász, Hornos, Marsman and Gali (Phys. Rev. B 88, 075202). Each is under its method's name: the screened hybrid HSE06; DD-PBE0, an unscreened hybrid with a share of 1/ε∞ = 0.173 of exact exchange (with ε∞ from r²SCAN in our DFT code); the meta-GGA r²SCAN; or the GGA PBEsol. With less exact exchange a trapped carrier tends to spread further. The cell has 216 sites, on r²SCAN's lattice from our DFT code, with the Γ point alone, a cutoff of 400 eV and the PAW files C and Cd_GW. The starting structure and the spin came from an earlier search over sites, shapes and spins, in r²SCAN and HSE06 in our DFT code. HSE06 relaxed it at that spin, aiming at forces under 0.05 eV/Å. Each method was then made self-consistent at that one structure and spin, from HSE06's orbitals. The contact term includes VASP's perturbative term for the core's polarisation at C, which VASP finds with a GGA's potential in every method. It leaves out the frozen core's polarisation at Cd. The calculation is scalar-relativistic, with no spin–orbit coupling, and so has no g shift and no orbital term. It has no vibrations either. Nuclear spins, moments and abundances are from EasySpin's table, after Stone (IAEA INDC(NDS)-0658 and 0650).", "lab_check": "For nuclei other than transition-metal guests' own, the method passed its check against 73 measured couplings of 45 centres: HSE06's median error in a coupling's size was 7%, with 65 within 30%. DD-PBE0's was 7%, r²SCAN's 10% and PBEsol's 19%. HSE06's median error in 16 measured quadrupole couplings' sizes was 8%, and 58 of 71 centres had the point group of their source's model. Signs weren't checked, and many of the measured values were read from abstracts or from others' tables. Another 8 measured centres have no finished calculation.", "known_error": "In tests in HSE06 on a few centres, the largest coupling of the atom with the most spin changed by up to 7% in a cell twice as large (5 centres, in SiC, AlN, Si₃N₄ and HfO₂), by up to 3% with a higher cutoff and finer grids (9 centres), and by under 1% when relaxed further (10). In the first two of those tests, weaker couplings changed by up to 11% and 6%. All of those were at the Γ point. For five more centres in smaller cells of InGaZnO₄, In₂O₃ and ZnO, three of them at a mean-value point, the higher cutoff and finer grids changed none by over 4%. In narrower gaps the spin reaches further, and the errors are larger: for Se⁺ in Si, in PBEsol, 512 sites on a mesh changed the nearest Si's coupling by about 20%, and a weaker one by over a factor of two. Each PAW file was tested on a few small radicals or free ions, against all-electron X2C in PySCF in the same functional, with the coupling's operator by our own code. Each isotope below has VASP's error in a for the worst test with s-like spin, and for the worst with pure p or d spin, whose a comes from polarisation alone, where there was such a test. Those errors are percentages of the all-electron HSE06 value, and a positive one lies on the side away from zero. With p or d spin, much of r²SCAN's and PBEsol's difference from HSE06 in a is this error in the core's treatment, so b and the atoms' spins compare the functionals more fairly. The field gradients weren't tested in that way. Quadrupole couplings of B, Zn, Ga, Ge and In may be somewhat off. Searching 47 defects again, with three times the random moves, found a state that was over 0.1 eV lower at 5 of their 154 stable charges (3%), all in oxides.", "definitions": "Couplings are for H = S·A·I, with the state's whole spin S, and include the sign of the isotope's magnetic moment. The isotropic part a is the contact term. The axial part b is half of the dipolar principal value of largest size, so an axial tensor has a + 2b along its axis and a − b across it. At g = 2, 28.0 MHz splits a line by 1 mT. Vzz is the electric field gradient's principal value of largest size, and η is |Vxx − Vyy|/|Vzz|. In the methods other than HSE06, b and Vzz are from the principal values whose axes lie nearest to HSE06's. An atom's spin is the net spin, in electrons, of all the space that is nearer to it than to any other atom, so a vacancy's is shared among its neighbours. The parts by angular momentum are those within its PAW sphere, which misses much of a diffuse orbital and can take in some of a neighbour's. Places are in Å from the defect's middle. They and the axes are in the Cartesian frame of the primitive cell below. A small v is a vacancy.", "notes": ["Another state, with Sz = 1/2, was relaxed too, and in HSE06 lies 0.24 eV above this one. That one has opposed spins, and so is a mixture of spin states, whose own energies usually lie further apart.", "A list of an atom's neighbours stops at twelve, so more can lie within its range of lengths."], "structure_in_HSE06": {"in_words": "One Cd lies on a 4-fold site of C, with 12 C at 1.92 to 2.58 Å.", "atoms_as_element_x_y_z_spin": ["Cd 0.00 0.00 0.00 0.30", "C -1.11 1.11 1.11 0.44", "C 1.11 -1.11 1.11 0.44", "C -1.11 -1.11 -1.11 0.44", "C 1.11 1.11 -1.11 0.44"]}, "spin_on_all_atoms_by_element": {"HSE06": {"C": 2.7, "Cd": 0.3}, "DD-PBE0": {"C": 2.69, "Cd": 0.3}, "r²SCAN": {"C": 2.71, "Cd": 0.29}, "PBEsol": {"C": 2.69, "Cd": 0.31}}, "isotopes": {"¹¹¹Cd": {"I": "1/2", "γ/2π_MHz/T": -9.069, "natural_abundance_percent": 12.8, "tests_on_radicals": {"with s-like spin": {"all_electron_a_in_HSE06_MHz": -3658, "VASP's_error_percent": {"HSE06": -2, "r²SCAN": -4, "PBEsol": 2}}, "VASP's_error_in_b_in_HSE06_percent": 3}}, "¹³C": {"I": "1/2", "γ/2π_MHz/T": 10.708, "natural_abundance_percent": 1.07, "tests_on_radicals": {"with s-like spin": {"all_electron_a_in_HSE06_MHz": 288, "VASP's_error_percent": {"HSE06": 1, "r²SCAN": 9, "PBEsol": 5}}, "with pure p spin": {"all_electron_a_in_HSE06_MHz": 83.2, "VASP's_error_percent": {"HSE06": 5, "r²SCAN": 40, "PBEsol": 19}}, "VASP's_error_in_b_in_HSE06_percent": 3}}}, "about_the_shells": "No symmetry was imposed on the runs. The approximate point group has those of the crystal's operations that keep the nearby atoms within 0.07 Å (0.2 Å in a flexible network, if its bonds match), and the main spins and their couplings within 15%, in HSE06 or on a mesh if one was run. Spins and tensors are averaged over it, since the supercell and its k-point often have less symmetry than the defect. Where they split like nuclei by more than that, the group found is too low. A shell is the nuclei of one element that lie about as far from the defect's middle and whose principal values match within about 5% of the largest, by symmetry or by chance. Its values are their mean, and its place, neighbours and axis are those of one of them. Only the defect's own atoms, those with the most spin and the most strongly coupled are given, and none that lies nearly as close to the defect's image in the next cell. The values are for one frozen structure, whose spin can be gathered on fewer atoms than ESR finds. A real centre that hops or tunnels between like distortions shows their average, and one on another of the host's sites may differ.", "approximate_point_group": "Td", "shells": [{"nucleus": "¹¹¹Cd", "count": 1, "role": "the defect's own", "place_Å": "0.00 0.00 0.00", "from_the_nearest_atom_with_the_most_spin_Å": 1.92, "neighbours": "12 C at 1.92 to 2.58 Å", "spin_on_each_atom": {"HSE06": 0.301, "DD-PBE0": 0.304, "r²SCAN": 0.289, "PBEsol": 0.31}, "spin_in_its_sphere_in_HSE06": {"s": -0.037, "p": 0.409, "d": 0.17, "f": 0.026}, "isotropic_a_MHz": {"HSE06": 452, "DD-PBE0": 395, "r²SCAN": 442, "PBEsol": 199}, "axial_b_MHz": {"HSE06": 0.0, "DD-PBE0": 0.0, "r²SCAN": 0.0, "PBEsol": 0.0}, "principal_values_in_HSE06_MHz": [452, 452, 452]}, {"nucleus": "¹³C", "count": 4, "role": "the one with the most spin in HSE06", "place_Å": "-1.11 1.11 1.11", "neighbours": "3 C at 1.49 Å and 1 Cd at 1.92 Å", "spin_on_each_atom": {"HSE06": 0.435, "DD-PBE0": 0.422, "r²SCAN": 0.427, "PBEsol": 0.375}, "spin_in_its_sphere_in_HSE06": {"s": 0.017, "p": 0.291}, "isotropic_a_MHz": {"HSE06": 18.8, "DD-PBE0": 16.3, "r²SCAN": 27.4, "PBEsol": 9.97}, "core's_part_of_a_in_HSE06_MHz": -21.8, "axial_b_MHz": {"HSE06": 17.6, "DD-PBE0": 17.2, "r²SCAN": 17.9, "PBEsol": 15.0}, "principal_values_in_HSE06_MHz": [54.0, 1.17, 1.17], "axis_of_b_in_HSE06": "-0.58 0.58 0.58"}, {"nucleus": "¹³C", "count": 12, "place_Å": "-2.71 -0.90 -2.71", "from_the_nearest_atom_with_the_most_spin_Å": 2.27, "neighbours": "4 C at 1.52 to 1.55 Å", "spin_on_each_atom": {"HSE06": 0.039, "DD-PBE0": 0.039, "r²SCAN": 0.04, "PBEsol": 0.039}, "spin_in_its_sphere_in_HSE06": {"s": 0.005, "p": 0.025}, "isotropic_a_MHz": {"HSE06": 10.2, "DD-PBE0": 9.89, "r²SCAN": 11.2, "PBEsol": 8.98}, "core's_part_of_a_in_HSE06_MHz": -1.63, "axial_b_MHz": {"HSE06": 1.8, "DD-PBE0": 1.8, "r²SCAN": 1.85, "PBEsol": 1.76}, "principal_values_in_HSE06_MHz": [13.8, 8.44, 8.36], "axis_of_b_in_HSE06": "0.63 0.44 0.63"}, {"nucleus": "¹³C", "count": 12, "place_Å": "-1.83 -0.02 -1.83", "from_the_nearest_atom_with_the_most_spin_Å": 1.49, "neighbours": "4 C at 1.49 to 1.56 Å", "spin_on_each_atom": {"HSE06": 0.009, "DD-PBE0": 0.011, "r²SCAN": 0.007, "PBEsol": 0.018}, "spin_in_its_sphere_in_HSE06": {"s": -0.002, "p": -0.002}, "isotropic_a_MHz": {"HSE06": -5.71, "DD-PBE0": -5.2, "r²SCAN": -5.24, "PBEsol": -3.82}, "core's_part_of_a_in_HSE06_MHz": -0.03, "axial_b_MHz": {"HSE06": 0.79, "DD-PBE0": 0.81, "r²SCAN": 0.82, "PBEsol": 0.86}, "principal_values_in_HSE06_MHz": [-6.95, -6.04, -4.14], "axis_of_b_in_HSE06": "0.71 0.07 0.71"}, {"nucleus": "¹³C", "count": 12, "place_Å": "-2.68 0.89 -0.89", "from_the_nearest_atom_with_the_most_spin_Å": 2.55, "neighbours": "4 C at 1.54 to 1.56 Å", "spin_on_each_atom": {"HSE06": 0.014, "DD-PBE0": 0.014, "r²SCAN": 0.015, "PBEsol": 0.013}, "spin_in_its_sphere_in_HSE06": {"s": 0.001, "p": 0.009}, "isotropic_a_MHz": {"HSE06": 2.89, "DD-PBE0": 2.75, "r²SCAN": 3.37, "PBEsol": 2.3}, "core's_part_of_a_in_HSE06_MHz": -0.64, "axial_b_MHz": {"HSE06": -0.39, "DD-PBE0": -0.38, "r²SCAN": -0.38, "PBEsol": -0.35}, "principal_values_in_HSE06_MHz": [3.36, 3.18, 2.11], "axis_of_b_in_HSE06": "0.24 0.69 -0.69"}, {"nucleus": "¹³C", "count": 12, "place_Å": "-3.58 0.00 3.58", "from_the_nearest_atom_with_the_most_spin_Å": 3.66, "neighbours": "4 C at 1.52 to 1.54 Å", "spin_on_each_atom": {"HSE06": 0.01, "DD-PBE0": 0.01, "r²SCAN": 0.011, "PBEsol": 0.011}, "spin_in_its_sphere_in_HSE06": {"s": 0.001, "p": 0.007}, "isotropic_a_MHz": {"HSE06": 2.19, "DD-PBE0": 2.15, "r²SCAN": 2.53, "PBEsol": 2.01}, "core's_part_of_a_in_HSE06_MHz": -0.45, "axial_b_MHz": {"HSE06": 0.58, "DD-PBE0": 0.58, "r²SCAN": 0.63, "PBEsol": 0.61}, "principal_values_in_HSE06_MHz": [3.34, 1.67, 1.55], "axis_of_b_in_HSE06": "0.67 0.31 -0.67"}], "zero_field_splitting": {"about": "It's for H = D(Sz² − S(S+1)/3) + E(Sx² − Sy²), and has only the electrons' magnetic dipole interaction, in one spin-polarised determinant. That leaves out spin–orbit coupling, which matters beside heavier atoms, or where two spins share one atom or a diatomic. It isn't corrected for spin contamination, which can change it by tens of per cent. A D or an E under about 150 MHz can be wholly the supercell's, and where E is near D/3, D's sign means little. Unless symmetry makes it zero, a small E beside a large D is rough, and is given only as a bound. It missed its check against 8 measured centres in diamond, SiC and h-BN: HSE06's median error in D's size was 42%, with 6 too large, and PBEsol's was 23%.", "D_MHz": {"HSE06": 0, "DD-PBE0": 0, "r²SCAN": 0, "PBEsol": 0}, "size_of_E_MHz": {"HSE06": 0, "DD-PBE0": 0, "r²SCAN": 0, "PBEsol": 0}}, "agreement_between_methods": {"about": "Each is against HSE06. The overlap is 1 − Σ|s − s′|/Σ(|s| + |s′|) over all atoms, and is 1 where their spins are the same. The counts and the mean are over the shells above that have a principal value of 5 MHz or more in HSE06, and the mean is of the changes' sizes, in the principal value whose axis lies nearest to that of HSE06's largest.", "DD-PBE0": {"overlap_of_the_atoms'_spins": 0.98, "shells_with_the_same_sign_of_a": "4 of 4", "same_strongest_shell": true, "mean_change_in_the_largest_principal_value_percent": 7}, "r²SCAN": {"overlap_of_the_atoms'_spins": 0.98, "shells_with_the_same_sign_of_a": "4 of 4", "same_strongest_shell": true, "mean_change_in_the_largest_principal_value_percent": 8}, "PBEsol": {"overlap_of_the_atoms'_spins": 0.92, "shells_with_the_same_sign_of_a": "4 of 4", "same_strongest_shell": true, "mean_change_in_the_largest_principal_value_percent": 29}}, "host_crystal": {"space_group": "Fd-3m", "primitive_cell_Å": ["0.0000 1.7799 -1.7799", "-1.7799 -1.7799 0.0000", "0.0000 1.7799 1.7799"], "supercell_matrix": [[-3, 0, 3], [-3, 0, -3], [-3, -6, -3]], "nearest_image_Å": 10.7}, "run_times": ["a rough start in PBEsol or PBEsol+U, an HSE06 relaxation, and the couplings in HSE06 and then in the three other methods, in VASP (216 atoms): 2,969 s on 16 vCPUs (Intel Xeon).", "a rough start in PBEsol or PBEsol+U and an HSE06 relaxation of the other state, in VASP (216 atoms): 1,895 s on 16 vCPUs (AMD EPYC)."]}